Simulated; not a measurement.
{"formula": "LiInS2", "space_group": "Pna2_1", "property": "effective masses", "method": {"name": "r²SCAN without spin–orbit coupling or phonons, as the bare bands' conductivity masses, averaged over each edge's carriers at 300 K", "program": "The DFT code and BoltzTraP2 26.3.1", "known_error": "In our tests against HSE06 with spin–orbit coupling, r²SCAN's mean masses were 8% off for the electrons of 12 semiconductors and 13% off for the holes of nine, which were mostly too light."}, "notes": ["A carrier's mass is the harmonic mean over directions.", "The distance to the next band is the least at one k-point, among the states within 0.1 eV of the edge.", "Spin–orbit coupling on its heavy atoms can change the masses markedly.", "The remaining notes are on the crystal's structure and ground state.", "The gap in r²SCAN is typically 20 to 30% too narrow, by our tests."], "values": {"electron_mass_mₑ": 0.35, "electron_masses_by_direction_mₑ": {"along c": 0.32, "along b": 0.35, "along a": 0.41}, "electron_density_of_states_mass_mₑ": 0.34, "effective_density_of_conduction_states_at_300_K_per_cm3": 5e+18, "conduction_bottom_at": "Γ", "distance_to_the_next_conduction_band_eV": 0.76, "hole_mass_mₑ": 1.6, "hole_masses_by_direction_mₑ": {"along c": 1.4, "along a": 1.5, "along b": 2.0}, "hole_density_of_states_mass_mₑ": 2.4, "effective_density_of_valence_states_at_300_K_per_cm3": 9.6e+19, "valence_top_at": "Γ", "distance_to_the_next_valence_band_eV": 0.0}, "structure": {"cell": {"a": 6.934, "b": 8.095, "c": 6.527}, "sites": [["Li", "4a", 0.0852, 0.1242, 0], ["In", "4a", 0.0812, 0.6256, 0.0019], ["S", "4a", 0.081, 0.6279, 0.3818], ["S", "4a", 0.083, 0.1231, 0.3751]], "relaxed_in": "r²SCAN", "starting_structure": "a measured one from the Crystallography Open Database"}, "ground_state": {"method": "r²SCAN", "program": "dft", "energy_above_hull_meV_per_atom": 0, "magnetic_order": "none"}, "run_times": {"this_property": ["r²SCAN single point with band energies, 6 runs (16 atoms, 36 k-points): from 10 s (bands at 72 k-points) to 32 s (bands at 320 k-points) on 16 vCPUs (AMD EPYC), summing to 2.1 min.", "BoltzTraP2, band interpolation and Boltzmann transport (16 atoms, 5 bands, 465 irreducible k-points): 9 s on 4 vCPUs (AMD EPYC).", "Together these used 34 vCPU-minutes."]}}